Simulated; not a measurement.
{"formula": "KPb2IrO6", "space_group": "Pnnm", "property": "orbital make-up of the electronic states", "method": {"name": "r²SCAN, with Löwdin's projections of the states", "program": "our DFT code", "known_error": "In our tests on 61 crystals, our DFT code and VASP agreed within 0.05 eV on a centre and 1 point on a share nine times in ten, but another choice of orbitals often changes a share by 10 to 60% of itself, and typically moves a centre by 0.1 eV, or by 0.3 for an early metal's d and 0.7 for a metal's p."}, "notes": ["Our DFT code projects the states on free atoms' orbitals, made orthogonal by Löwdin's method, and our own script averages over energy, so counts and shares are approximate.", "A shell's centre is the mean energy of the middle 80% of its filled states, over all its element's atoms, and its marks are the means around their 10% and 90% points. Its count includes its share of the bonds, so a formally empty shell has one too.", "What a shell has below the lowest energy that is counted, as in the 2s bands of N, O and F, is left out, so its count can be short.", "Energies are from the Fermi level, and states are counted down to −12 eV, or −17 for K 3p and Pb 6s. A shell may have gaps between its marks, so its centre is a mean and needn't be a level. Weight in a distant band can pull a mark far out, and the centre too.", "Densities of states are of both spins, and are converged to about 5%, except beside narrow peaks and in dips. Those at the Fermi level are averaged over about 0.1 eV, so beside a steep edge they take in its tail.", "The empty d shell of K isn't projected on, though those of Ca, Sr and Ba are. So the other atoms' figures take in part of that weight, and can read up to about a fifth higher than they would beside one of those three.", "The rest of the states lies in shells that aren't named, such as most elements' outer s, or in no orbital, as between the atoms. Most metals' empty p shells aren't projected on, so their neighbours' counts and shares take in part of that weight.", "These states are calculated without spin–orbit coupling, which would split Ir 5d and Pb 6p.", "The remaining notes are on the crystal's structure and ground state.", "Without a U, r²SCAN can turn an insulating oxide or halide with moments into a metal.", "The magnetic orders were compared without spin–orbit coupling, which is strong on Ir, and can change which is lowest.", "r²SCAN can give a metal moments that are too large, or that the real one lacks, and can choose the wrong order."], "caution": "The crystal's structure or ground state is in some doubt; see the notes after the results.", "structure": {"cell": {"a": 5.674, "b": 6.342, "c": 8.321}, "sites": [["K", "2a", 0, 0, 0], ["Pb", "4f", 0, 0.5, 0.2182], ["Ir", "2b", 0, 0, 0.5], ["O", "4g", 0.2018, 0.3488, 0], ["O", "8h", 0.1402, 0.1752, 0.3356]], "relaxed_in": "r²SCAN", "starting_structure": "a calculated one from the Alexandria database"}, "values": {"filled_shells": {"K 3p": {"electrons_per_atom": 6.0, "centre_eV": -12.94, "lower_mark_eV": -13.1, "upper_mark_eV": -12.8}, "Pb 6s": {"electrons_per_atom": 1.5, "centre_eV": -6.58, "lower_mark_eV": -8.7, "upper_mark_eV": -1.2}, "Pb 6p": {"electrons_per_atom": 0.9, "centre_eV": -3.91, "lower_mark_eV": -6.5, "upper_mark_eV": -1.1}, "Ir 5d": {"electrons_per_atom": 6.2, "centre_eV": -4.66, "lower_mark_eV": -6.9, "upper_mark_eV": -0.6}, "O 2p": {"electrons_per_atom": 4.9, "centre_eV": -3.44, "lower_mark_eV": -6.7, "upper_mark_eV": -1.3}}, "states_at_the_fermi_level_per_eV_per_atom": 0.19, "mean_states_per_eV_per_atom_in_ranges_from_the_fermi_level": {"−1.5 to 0 eV": 0.35, "−0.3 to 0 eV": 0.23, "0 to 0.3 eV": 0.21, "0 to 1.5 eV": 0.26}, "shares_at_the_fermi_level_percent": {"O 2p": 47, "Ir 5d": 31, "Pb 6s": 11, "Pb 6p": 8, "the rest": 3}, "states_at_the_fermi_level_per_eV_per_atom_of_its_element": {"Pb 6s": 0.1, "Pb 6p": 0.079, "Ir 5d": 0.6, "O 2p": 0.15}}, "ground_state": {"method": "r²SCAN", "program": "our DFT code", "energy_above_hull_meV_per_atom": 31, "magnetic_order": "antiferromagnetic"}, "notes_on_the_results": {"notes": ["Within 1.5 eV of the Fermi level the density of states, per eV and atom and averaged over about 0.1 eV, is highest (0.64) at the lower end of that range. Within 1.5 eV of the Fermi level it is lowest (0.058) at the upper end of that range.", "The remaining notes are on the crystal's structure and ground state.", "The crystal's relaxation began in space group P2_1/c with 20 atoms in the primitive cell, and ended within 0.03 Å of the higher symmetry of space group Pnnm.", "In its magnetic order, a distortion shifts atoms by up to 0.02 Å, which is averaged out in the structure that is given."]}, "run_times": {"this_property": ["Our DFT code, r²SCAN single point with density of states (40 atoms, 96 k-points, 588-point k-mesh for the density of states, spin-polarised): 3.8 min on 16 vCPUs (AMD EPYC)."]}}